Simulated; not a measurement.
{"formula": "SrZn2As2", "space_group": "P-3m1", "property": "point defect", "of": {"defect": "Sr vacancy"}, "method": {"name": "HSE06 supercell at one k-point, with the atoms held where r²SCAN left them after a search in PBEsol, and corrected for its size", "program": "VASP 6.6.1, with our DFT code for the band gap and the permittivities, and pydefect 0.10.1 for the correction", "known_error": "This sort of defect wasn't checked systematically, but donors' levels deeper than 0.1 eV were 0.3 eV from measured ones on average, and anion vacancies' 0.5 eV."}, "notes": ["Charges from +2 to −2 were calculated, in a supercell of 50 atoms whose images lie 10.3 Å apart. There, at one mean-value k-point, away from Γ, VASP relaxed 16 defect structures with PBEsol, and then, with r²SCAN, the best at each charge that the defect held. A relaxation stops, often at its first step in the second functional, once it is predicted to gain under 4 meV more in the first or 8 meV in the second, and that gain is counted. One that runs out of steps may have up to 50 meV left. The size correction (after Kumagai and Oba) uses a static permittivity of 17 to 20 by axis.", "At a charge of 0 or above, the vacancy's holes can bond the anions around it in many ways. So further starting structures brought those anions together, or moved one towards the empty site. The most promising new structures, if any, were also relaxed in r²SCAN, and count where it finds them clearly lower. A still lower one isn't ruled out.", "A shallow level's depth isn't the hybrid's own, since the model takes its mass and permittivity from the study in r²SCAN."], "caution": "The crystal's structure or ground state is in some doubt; see the notes after the results.", "structure": {"cell": {"a": 4.214, "c": 7.271}, "sites": [["Sr", "1a", 0, 0, 0], ["Zn", "2d", "1/3", "2/3", 0.3713], ["As", "2d", "1/3", "2/3", 0.7278]], "relaxed_in": "r²SCAN", "starting_structure": "a calculated one from the Materials Project"}, "values": {"host_band_gap_eV": 1.14, "stable_charges": [0, -1, -2], "transition_levels": [{"charges": "0/-1", "above_valence_band_eV": 0.01, "below_conduction_band_eV": 1.13, "kind": "shallow acceptor"}, {"charges": "-1/-2", "above_valence_band_eV": 0.06, "below_conduction_band_eV": 1.08, "kind": "shallow acceptor"}]}, "ground_state": {"method": "r²SCAN", "program": "our DFT code", "energy_above_hull_meV_per_atom": 0, "magnetic_order": "none"}, "notes_on_the_results": {"notes": ["VASP then ran HSE06 on two of the defect's structures and on the perfect cell, with the atoms held. Those are the states that were stable in r²SCAN or might become so, and the hybrid hasn't tested any other charge. The valence-band top is the perfect cell's highest level, moved by r²SCAN's step from its k-point to the true top, and the gap of 1.1 eV is HSE06's by our DFT code.", "As the Fermi level rises through the gap, the defect's charge goes from 0 to −1, then −2. (0/−1) is shallow: no deeper state of its hole was found, and a hydrogen-like model with a calculated band mass of 0.37 free-electron masses binds it by roughly 0.015 eV. (−1/−2) is shallow: no deeper state of its hole was found, and a hydrogen-like model with a calculated band mass of 0.37 free-electron masses binds it by roughly 0.06 eV. No positive state was found to be stable in the gap.", "Counting from the valence-band top, the study from r²SCAN's energies, in the same gap, has (0/−1) shallow, about 0.015 eV from the valence-band top by a hydrogen-like model; (−1/−2) shallow, about 0.06 eV from the valence-band top by a hydrogen-like model.", "At a charge of −2, its 6 nearest As (at first 3.14 Å away) move by under 0.05 Å on average, and its 6 nearest Zn (at first 3.63 Å away) move about 0.05 Å inwards.", "The remaining notes are on the crystal's structure and ground state.", "Learned potentials relaxed some other structures of this formula and put them higher, and DFT didn't calculate them, so one may still be lower.", "At its size, the gap in r²SCAN is typically 20 to 40% too narrow, by our tests, and can be under half the real one."]}, "run_times": {"this_property": ["Our DFT code, r²SCAN single point (5 atoms, 144 k-points): 5 s on 4 vCPUs (Intel Xeon 6975P-C).", "Our DFT code, HSE06 single point with band energies (5 atoms, 196 k-points, bands at 2 k-points): 94 s on 16 vCPUs (AMD EPYC 7R43).", "Our DFT code, r²SCAN single point with band energies (5 atoms, 196 k-points, bands at 4 k-points): 3 s on 4 vCPUs (Intel Xeon 6975P-C).", "Our DFT code, r²SCAN DFPT Γ-point phonons, permittivity and Born charges with their ground state (5 atoms, 375 k-points, further k-points of its own for the field's response): 43 s on 16 vCPUs (AMD EPYC).", "pydefect, finite-size charge corrections, 17 runs: 2 to 4 s each on 4 vCPUs, summing to 41 s.", "Its runs, timed or not, include those on the perfect crystal, and the semilocal search for the defect's structures."]}}